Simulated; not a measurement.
{"formula": "HfNbNi6", "space_group": "P-6m2", "property": "optical response and colour of a metal", "method": {"name": "r²SCAN", "program": "dft", "known_error": "In our tests on 21 metals, its reflectance near 633 nm missed the measured one by 4 percentage points in the median, but by 19 to 28 in copper, TiN and AuAl₂, and in an earlier test by 38 in VN."}, "notes": ["The spectrum is that of independent particles, without local fields or spin–orbit coupling. The free electrons' damping isn't calculated, but taken as 0.1 eV. The transitions between bands are smeared by 0.1 eV, and their lifetimes, which would smooth peaks and dips, are left out.", "A reflectance is a flat surface's at normal incidence, and the colour is that of its mirror reflection in daylight. They and ε are means over polarisations. The film is free-standing and has that mean ε, and the sunlight is AM1.5G. The sphere is far smaller than the wavelength, and a value for a range is a mean over photon energy.", "The lowest plasmon is taken as the first energy at which ε₁ rises through zero with an ε₂ under 2, or under 5 if that zero is sharp. The strongest peak of energy loss can lie far higher. Over 8 eV ε₁ often grazes zero, so the plasmon can be many eV wide, and another zero could have counted. Its energy hasn't been tested against measurement."], "structure": {"cell": {"a": 5.159, "c": 4.269}, "sites": [["Hf", "1a", 0, 0, 0], ["Nb", "1d", "1/3", "2/3", 0.5], ["Ni", "3j", 0.5049, 0.4951, 0], ["Ni", "3k", 0.8246, 0.1754, 0.5]], "relaxed_in": "r²SCAN", "starting_structure": "a calculated one, made by putting other elements into a structure from the Materials Project or the Crystallography Open Database and relaxing it with the learned potential PET-OMat"}, "values": {"unscreened_plasma_energy_of_free_electrons_eV": 2.94, "least_unscreened_plasma_energy_over_polarisations_eV": 2.62, "polarisation_of_plasmon_and_onset": "along c", "lowest_plasmon_eV": 10.6, "interband_onset_eV": null, "reflectance_percent": {"450 nm": 64, "550 nm": 64, "633 nm": 61, "650 nm": 61}, "permittivity_at_633_nm": {"ε1": 11, "ε2": 40}, "interband_ε2": {"0.5 eV": 24, "0.75 eV": 22, "1 eV": 26, "1.25 eV": 39, "1.5 eV": 40, "2 eV": 40, "3 eV": 17, "5 eV": 9.8}, "colour_CIELAB": {"L*": 84, "a*": -2, "b*": 0, "C*": 2}, "sunlight_absorbed_by_an_opaque_piece_percent": 40, "daylight_through_a_10_nm_film_percent": 10, "width_of_hyperbolic_range_eV": 0.0, "absorption_of_a_small_sphere_in_water_um2_per_um3": {"400 to 700 nm": 9.4, "700 to 1350 nm": 2.4}, "mean_interband_ε2_from_800_to_2500_nm": 31}, "ground_state": {"method": "r²SCAN", "program": "dft", "energy_above_hull_meV_per_atom": 17, "magnetic_order": "none"}, "notes_on_the_results": {"notes": ["The free electrons' plasma energy is 2.94 eV (2.6 across c and 3.5 along c). The plasmon is given for light polarised along c, where the crystal conducts best. That polarisation's ε₁ first rises through zero at 0.66 eV, but with an ε₂ of 16 that is too damped to count as a plasmon. The lowest zero that is sharp, or has little loss, is the plasmon at 10.60 eV.", "Up to 8 eV, the mean ε₂ of the transitions between bands has a local peak of 43 at 1.4 eV. For light polarised along c, the ε₂ of the transitions between bands is already over 1 at 0.3 eV, the lowest energy that is looked at, so no onset is given. A clear window, in which it stays under 1 just above the plasmon, is looked for only where the plasmon lies under 5 eV.", "At 633 nm, depending on the polarisation, it reflects 63% across c and 58% along c, a contrast of 5 points.", "The absorption of a small sphere of it in water has no strong, clear peak between 0.5 and 5 eV, but rises to 54 μm² per μm³ by 5 eV. The sphere's plasmon needs ε₁ near −3.5 and a small ε₂.", "From 3.29 eV to 3.61 eV, ε₁ is negative for one polarisation and positive for another, and that is the widest of several such stretches. But to count as hyperbolic it has to be larger in size than ε₂ in both, and no such range is 0.05 eV wide. Within that stretch it comes nearest at 3.44 eV, where ε is −5.7 + 17i across c and 2.8 + 15i along c."]}, "run_times": {"this_property": ["r²SCAN single point with independent-particle optics (8 atoms, 810 k-points, 147 bands, k·p interpolation between the k-points): 2.4 min on 4 vCPUs (AMD EPYC)."]}}